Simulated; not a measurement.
{"formula": "RbLiGa2Br8", "space_group": "R-3", "property": "orbital make-up of the electronic states", "method": {"name": "r²SCAN+rVV10, with Löwdin's projections of the states", "program": "our DFT code", "known_error": "In our tests on 61 crystals, our DFT code and VASP agreed within 0.05 eV on a centre and 1 point on a share nine times in ten, but another choice of orbitals often changes a share by 10 to 60% of itself, and typically moves a centre by 0.1 eV, or by 0.3 for an early metal's d and 0.7 for a metal's p."}, "notes": ["Our DFT code projects the states on free atoms' orbitals, made orthogonal by Löwdin's method, and our own script averages over energy, so counts and shares are approximate.", "A shell's centre is the mean energy of the middle 80% of its filled states, over all its element's atoms, and its marks are the means around their 10% and 90% points. Its count includes its share of the bonds, so a formally empty shell has one too.", "Energies are from the valence-band top, and states are counted down to −17 eV. A shell may have gaps between its marks, so its centre is a mean and needn't be a level. Weight in a distant band can pull a mark far out, and the centre too.", "The shares of the highest filled and the lowest empty state are means over any states that are degenerate with them. Those within 0.3 eV can differ, since a flatter band nearby can outweigh that state.", "The rest of the states lies in shells that aren't named, such as most elements' outer s, or in no orbital, as between the atoms. Most metals' empty p shells aren't projected on, so their neighbours' counts and shares take in part of that weight.", "These states are calculated without spin–orbit coupling, which would split Br 4p and Rb 4p.", "The remaining notes are on the crystal's structure and ground state.", "The gap of a halide in r²SCAN+rVV10 is typically 25 to 35% too narrow, by our tests."], "values": {"filled_shells": {"Rb 4p": {"electrons_per_atom": 6.0, "centre_eV": -9.2, "lower_mark_eV": -9.2, "upper_mark_eV": -9.2}, "Ga 4s": {"electrons_per_atom": 0.9, "centre_eV": -6.91, "lower_mark_eV": -14.2, "upper_mark_eV": -5.3}, "Ga 4p": {"electrons_per_atom": 1.6, "centre_eV": null, "lower_mark_eV": null, "upper_mark_eV": -1.8}, "Br 4p": {"electrons_per_atom": 5.4, "centre_eV": -1.3, "lower_mark_eV": -3.4, "upper_mark_eV": -0.2}}, "shares_within_0.3_eV_of_the_valence_band_top_percent": {"Br 4p": 99, "the rest": 1}, "shares_within_0.3_eV_of_the_conduction_band_bottom_percent": {"Ga 4s": 36, "Br 4p": 34, "Ga 4p": 1, "the rest": 29}, "shares_of_the_highest_filled_state_percent": {"Br 4p": 99, "the rest": 1}, "shares_of_the_lowest_empty_state_percent": {"Ga 4s": 33, "Br 4p": 28, "Ga 4p": 1, "the rest": 38}}, "structure": {"cell": {"a": 6.618, "c": 28.29}, "sites": [["Rb", "3a", 0, 0, 0], ["Li", "3b", 0, 0, 0.5], ["Ga", "6c", 0, 0, 0.2484], ["Br", "6c", 0, 0, 0.3309], ["Br", "18f", -0.0079, 0.3337, 0.2236]], "relaxed_in": "r²SCAN+rVV10", "starting_structure": "a calculated one from the Alexandria database"}, "ground_state": {"method": "r²SCAN+rVV10", "program": "our DFT code", "energy_above_hull_meV_per_atom": 1, "magnetic_order": "none"}, "notes_on_the_results": {"notes": ["Part of Ga 4p lies far down, among the s bands, which pull its lower mark down to −14.0 eV, and can pull its centre too, which comes out at −5.92 eV, so neither is given as a value.", "The highest energy at which Rb 4p holds most of the states is −9.14 eV, and the next band begins 3.75 eV above that."]}, "run_times": {"this_property": ["Our DFT code, r²SCAN+rVV10 single point with density of states (12 atoms, 5×5×5 k-mesh, 10×10×10 k-mesh for the density of states): 22 s on 16 vCPUs (AMD EPYC)."]}}